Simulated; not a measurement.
{"what": "The least recoil energy that knocks GeBr₂ off a surface, as in sputtering and in the ion step of plasma atomic layer etching", "surface": "bare Ge(100), with buckled dimers (p(2×2)), then modified (added Br: 16 in the cell, or 12.5 per nm²)", "kick": "It's given to the group GeBr₂, led by its Ge, along the outward normal. All its atoms get the same velocity, whereas a real collision usually hits one. Of a recoil of the Ge alone, only 31% would be the motion of the group as a whole, so its threshold could be quite different.", "series": "Other records change the material, its ending, the modifier, its coverage, the kicked atoms or the angle.", "method": "Born–Oppenheimer molecular dynamics in plane-wave PAW DFT, with r²SCAN in VASP, a cutoff of 400 eV and no dipole correction. It has a shifted 2×2 mesh, Gaussian smearing of 0.08 eV, whose free energy it follows, and the PAW files Br, Ge and H.", "search": "The kicked atoms are given one common velocity, and the rest start still, at 0 K. Velocity Verlet moves them on VASP's forces, with no thermostat and a time step that keeps each move under about 0.1 Å. As bonds stretch, the electrons are solved again from spin-polarised starts, and a lower state is taken. A trial near the threshold then goes back to about where that state became the lower. The energy that it still gains is added to the outward motion of the kicked atoms and their ligands. A trial ends once the leading atom has turned back, or has come clear, with whatever it carries, by 2.5 Å more than the covalent radii's sum and at least 4 Å, or by 0.8 Å less once it's over the whole slab and pulled by under 0.2 eV/Å. One that does neither in 1.6 ps or 700 steps, or that nears the slab's next image, counts as not leaving. One that is clear counts as leaving if it has energy to spare. That is its kinetic energy along the normal, less the binding that remains and the numerical drift of the total energy, of which a hot molecule, or one with atoms that weren't kicked, is charged only its rise's share. The binding comes from the slab and the fragment calculated apart, each neutral and as it stands. Kicks are tried until one that takes it off and one that doesn't lie within 6%. That assumes that a stronger kick never does less, which can fail where the atom runs into others or can take them with it. Where that seemed likely, a weaker kick was tried too.", "limits": "This is one site and one direction, and counts only the first flight. What leaves is taken to be neutral, and the electrons stay in their lowest state that was found. Their total spin is free to change, which a real flight may be too quick for, and would then cost more. There are no vibrations, which would spread the threshold, and no spin–orbit coupling, which would lower it for a heavy open-shell atom. It isn't the ion energy at which sputtering begins, since an ion passes on only part of its energy, and that has to be turned outwards.", "check_against_measurements": "Three thresholds in r²SCAN were checked against electron-beam damage. A threshold's largest part is the energy to free an atom, which was checked by 24 elements' cohesive energies, without zero-point or spin–orbit terms. In r²SCAN those are a mean of 0.36 eV (6%) off, and the differences between elements 0.51 eV (25%), of which 94% have the right sign. The three thresholds meet the marks that were set beforehand, but those differences miss theirs, of 20%, so a comparison between elemental solids is rough. Ge's own cohesive energy is 3.89 eV, 0.8% over its sublimation enthalpy at 298 K (CODATA, 1989). Its bonds to other elements weren't checked.", "slab": "Br₁₆Ge₅₆H₁₆, over 128 Å². The slab was cut from the bulk crystal, with 7 atomic layers and an H-capped back. The lowest 2 layers and their H are held. Of the surface before its modification: The p(2×2) buckling stands in for the real face's closely related c(4×2). The modified layer is the lowest, in r²SCAN+rVV10 in our DFT code, of those that learned potentials proposed after 16,674 trial structures. A plasma leaves a layer that is less ordered, and often thicker. Its lattice is r²SCAN+rVV10's, from our DFT code. Its free atoms were relaxed in r²SCAN in VASP, to a largest force of 0.04 eV/Å.", "threshold_in_r²SCAN": {"eV": 3.2, "between_eV": [3.118, 3.29], "found": "where the spare energy vanishes, by interpolation", "the_Ge_leaves_just_above_it_as": "GeBr₂", "ratio_to_the_frozen_removal_energy": 1.5}, "the_kicked_atoms": {"about": "In r²SCAN, before the kick. Bonds are judged by distance, up to 1.25 times the covalent radii's sum, but none is counted between a compound's cations, and only one for an H on a non-metal. Bader's charges scatter by about 0.1 e between like atoms, and divide a bond between the host's own atoms unreliably.", "kicked_mass_Da": 232.4, "depth_of_the_Ge_under_the_highest_atom_Å": 1.57, "bonds_to_the_rest_Å": {"Ge–Ge": [2.53, 2.54]}, "bonds_within_the_group_Å": {"Ge–Br": [2.31, 2.31]}, "Bader_charges_e": {"the_kicked_Ge": 0.79, "the_whole_group": 0.02, "mean_of_the_atoms_that_hold_it": {"Ge": 0.58}}, "the_slab's_gap_on_these_k_points_eV": 1.41}, "frozen_removal_energy": {"about": "The energy to take the kicked atoms far away with every atom frozen, theirs and the slab's, as single points on the r²SCAN structure. The slab and the free atoms are each neutral, and each the lowest that a few starting spins led to. The other methods start from r²SCAN's electronic states, and only rVV10 has long-range dispersion. Nothing relaxes, so it's more than a desorption energy.", "eV": {"r²SCAN": 2.14, "r²SCAN+rVV10": 2.56, "PBEsol": 2.05, "RPBE": 1.03, "HSE06": 2.01}, "the_methods": "agree that it costs energy", "spread_eV": 1.53, "spread_%_of_r²SCAN's": 71.6, "moments_in_r²SCAN_μB": {"free GeBr₂": 0, "the slab that is left": 0.0}}, "trials_in_r²SCAN": [{"kick_eV": 3.118, "outcome": "GeBr₂ comes clear, but would fall back", "after_fs": 1222, "steps_calculated": 209, "highest_rise_of_the_group's_centre_Å": 5.47, "kinetic_energy_along_the_normal_eV": 0.03, "binding_that_remains_eV": 0.1, "spare_eV": -0.14, "gained_by_changes_of_spin_state_eV": 0.04, "drift_of_the_total_energy_%_of_the_kick": 2.4}, {"kick_eV": 3.29, "outcome": "GeBr₂ leaves", "after_fs": 759, "steps_calculated": 132, "highest_rise_of_the_group's_centre_Å": 5.36, "kinetic_energy_along_the_normal_eV": 0.29, "binding_that_remains_eV": 0.09, "spare_eV": 0.16, "gained_by_changes_of_spin_state_eV": 0.03, "drift_of_the_total_energy_%_of_the_kick": 1.2}], "the_slowest_flight_that_left": {"about": "In r²SCAN, after the kick of 3.29 eV. The rise, the kinetic energy and the pull are along the normal, for the centre of mass of the kicked atoms with any ligands that hung on them, less any that have broken away. Their moment is that within the PAW spheres, which hold only part of it.", "columns": ["fs", "rise_Å", "kinetic_energy_eV", "the_cell's_potential_energy_eV", "pull_back_eV_per_Å", "moment_μB"], "rows": [[33.32, 0.53, 2.67, 0.56, 1.79, 0.0], [68.79, 1.01, 1.78, 1.27, 1.83, 0.0], [116.79, 1.51, 0.99, 1.93, 1.19, 0.0], [176.79, 2.01, 0.71, 2.15, 0.34, 0.19], [248.79, 2.52, 0.55, 2.33, 0.23, 0.09], [326.79, 3.03, 0.46, 2.46, 0.15, 0.04], [410.79, 3.52, 0.39, 2.37, 0.12, 0.02], [500.79, 4.02, 0.35, 2.31, 0.01, 0.0], [590.79, 4.5, 0.34, 2.13, 0.05, 0.0], [686.79, 5.01, 0.31, 2.25, 0.07, 0.0]], "hardest_pull_eV_per_Å": 1.88, "at_a_rise_of_Å": 0.78, "as_GeBr₂_comes_clear": {"angle_from_the_normal_deg": 32, "kinetic_energy_of_its_sideways_motion_eV": 0.11, "kinetic_energy_of_its_rotation_and_vibration_eV": 0.07, "kinetic_energy_of_the_slab_eV": 0.48, "largest_move_of_an_atom_of_the_slab_Å": 1.85}}, "tests_of_the_method": {"The frozen removal energy in r²SCAN on a Γ-centred 3×3 mesh": {"eV": 2.13, "difference_eV": 0.0, "difference_%": -0.1}}, "structure": {"about": "In Å, with atoms counted from 0.", "cell": [[11.313, 0.0, 0.0], [0.0, 11.313, 0.0], [0.0, 0.0, 27.4]], "symbols": ["Ge", "Ge", "Ge", "Ge", "Ge", "Ge", "Ge", "Ge", "Ge", "Ge", "Ge", "Ge", "Ge", "Ge", "Ge", "Ge", "H", "H", "H", "H", "H", "H", "H", "H", "H", "H", "H", "H", "H", "H", "H", "H", "Ge", "Ge", "Ge", "Ge", "Ge", "Ge", "Ge", "Ge", "Ge", "Ge", "Ge", "Ge", "Ge", "Ge", "Ge", "Ge", "Ge", "Ge", "Ge", "Ge", "Ge", "Ge", "Ge", "Ge", "Ge", "Ge", "Ge", "Ge", "Ge", "Ge", "Ge", "Ge", "Ge", "Ge", "Ge", "Ge", "Ge", "Br", "Br", "Br", "Br", "Br", "Br", "Br", "Br", "Br", "Ge", "Ge", "Ge", "Br", "Br", "Br", "Br", "Br", "Br", "Br"], "positions": [[8.485, 5.657, 2.938], [0.0, 8.485, 2.938], [8.485, 0.0, 2.938], [0.0, 2.828, 2.938], [2.828, 5.657, 2.938], [5.657, 8.485, 2.938], [2.828, 0.0, 2.938], [5.657, 2.828, 2.938], [9.899, 4.243, 4.352], [1.414, 7.071, 4.352], [9.899, 9.899, 4.352], [1.414, 1.414, 4.352], [4.243, 4.243, 4.352], [7.071, 7.071, 4.352], [4.243, 9.899, 4.352], [7.071, 1.414, 4.352], [7.63, 4.815, 2.007], [9.34, 6.498, 2.007], [0.842, 9.34, 2.007], [10.472, 7.63, 2.007], [7.648, 10.459, 2.0], [9.322, 0.855, 2.0], [10.459, 1.992, 2.0], [0.855, 3.665, 2.0], [1.992, 4.802, 2.0], [3.665, 6.511, 2.0], [4.802, 7.648, 2.0], [6.511, 9.322, 2.0], [1.974, 10.472, 2.007], [3.683, 0.842, 2.007], [4.815, 1.974, 2.007], [6.498, 3.683, 2.007], [0.017, 5.65, 5.766], [2.858, 8.448, 5.78], [11.297, 0.006, 5.807], [2.787, 2.875, 5.693], [1.452, 4.226, 7.213], [4.229, 7.059, 7.314], [1.43, 9.863, 7.157], [4.194, 1.475, 7.026], [2.886, 5.542, 8.777], [5.743, 8.446, 8.696], [2.864, 0.038, 8.449], [5.638, 2.762, 8.504], [4.402, 4.08, 10.157], [7.227, 7.002, 10.045], [4.721, 10.434, 9.721], [6.522, 0.889, 9.793], [5.786, 5.635, 11.486], [3.046, 1.626, 13.906], [6.704, 5.737, 13.843], [-5.64, -0.006, 5.766], [-2.799, 2.791, 5.779], [5.64, -5.65, 5.807], [-2.87, -2.782, 5.693], [-4.205, -1.431, 7.213], [-1.427, 1.402, 7.313], [-4.227, 4.206, 7.157], [-1.463, -4.181, 7.026], [-2.771, -0.114, 8.776], [0.086, 2.79, 8.696], [-2.793, -5.619, 8.45], [-0.019, -2.895, 8.504], [-1.255, -1.577, 10.157], [1.571, 1.345, 10.045], [-0.936, 4.777, 9.721], [0.865, -4.768, 9.793], [2.969, 2.671, 11.593], [1.046, 0.081, 13.842], [6.417, 1.902, 11.909], [5.128, 6.627, 15.271], [1.306, 4.169, 12.319], [7.291, 3.716, 14.798], [-2.066, 4.718, 11.798], [4.816, 0.478, 14.85], [4.03, 7.133, 11.837], [2.72, 3.297, 15.471], [3.589, -0.937, 11.797], [8.625, 8.328, 11.593], [0.129, -0.021, 11.485], [-2.611, -4.029, 13.906], [-0.842, -5.175, 14.853], [6.963, 9.829, 12.318], [-2.94, -2.36, 15.472], [12.075, 7.557, 11.91], [-0.529, 0.979, 15.267], [-1.627, 1.477, 11.835], [1.632, -1.94, 14.8]], "held_atoms": [0, 1, 2, 3, 4, 5, 6, 7, 8, 9, 10, 11, 12, 13, 14, 15, 16, 17, 18, 19, 20, 21, 22, 23, 24, 25, 26, 27, 28, 29, 30, 31], "kicked_atoms": [49, 74, 76], "direction_of_the_kick": [0, 0, 1], "moves_of_over_0.2_Å_by_the_end_of_the_trial_at_3.29_eV": {"Ge 40": [-0.13, 0.07, -0.18], "Ge 44": [-0.03, 0.16, -0.33], "Ge 49": [-0.63, -0.37, 5.35], "Ge 63": [0.1, 0.09, 0.2], "Ge 64": [-0.38, -0.25, 0.01], "Ge 67": [-0.15, 0.01, -0.71], "Ge 68": [0.97, 0.0, 0.91], "Br 70": [-0.05, -0.47, 0.12], "Br 71": [1.44, -0.85, 0.8], "Br 72": [0.23, -0.11, -0.17], "Br 73": [0.32, -0.18, 0.12], "Br 74": [-2.16, -1.01, 5.85], "Br 75": [0.1, 0.16, 0.13], "Br 76": [-2.16, -1.23, 4.89], "Br 77": [0.18, 0.51, 0.13], "Ge 79": [0.11, -0.16, 0.54], "Br 81": [-0.02, 0.27, 0.0], "Br 83": [-0.38, -0.09, -0.01], "Br 84": [0.07, -0.26, 0.03], "Br 85": [0.58, -0.39, 0.69], "Br 86": [-0.03, -0.34, 0.56], "Br 87": [0.56, -0.31, 0.19]}}, "run_times": ["r²SCAN relaxation in VASP (88 atoms): 604 s on 32 vCPUs (AMD EPYC).", "single point in VASP (r²SCAN), 7 runs (82 to 88 atoms): 84 to 933 s each on 32 vCPUs (AMD EPYC, Intel Xeon).", "single points of a free atom or molecule in VASP, in several spin states (r²SCAN), 4 runs (3 to 6 atoms): 46 to 245 s each on 16 vCPUs (AMD EPYC).", "a leg of a r²SCAN trajectory in VASP, 7 runs (88 atoms): 2,226 to 4,984 s each on 32 vCPUs (AMD EPYC, Intel Xeon).", "single points in VASP (r²SCAN, r²SCAN+rVV10, PBEsol, RPBE), 2 runs (85 to 88 atoms): 365 to 572 s each on 32 vCPUs (AMD EPYC, Intel Xeon).", "single points of a free atom or molecule in VASP, in several spin states (r²SCAN, r²SCAN+rVV10, PBEsol, RPBE) (3 atoms): 74 s on 16 vCPUs (AMD EPYC).", "r²SCAN single point in VASP, with Bader's charges by critic2 (88 atoms): 217 s on 32 vCPUs (AMD EPYC).", "single points in VASP (r²SCAN, HSE06), 2 runs (85 to 88 atoms): 1,375 to 3,262 s each on 32 vCPUs (Intel Xeon).", "single points of a free atom or molecule in VASP, in several spin states (r²SCAN, HSE06) (3 atoms): 134 s on 16 vCPUs (AMD EPYC)."]}